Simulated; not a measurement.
{"formula": "Fe6OF11", "space_group": "Cm", "property": "orbital make-up of the electronic states", "method": {"name": "r²SCAN+U (U = 2.5 eV on Fe), with Löwdin's projections of the states", "program": "our DFT code", "known_error": "In our tests on eleven compounds of Cr to Ni, VASP's U, which acts on other orbitals than our DFT code's, gave the d states 1 to 9 points more of the valence edge, in one made the lowest empty state another band's, and moved the d states' centre up by up to 0.4 eV and the anion's p down by up to 0.6 in the five where those were compared, while another choice of orbitals often changes a share by 10 to 60% of itself."}, "notes": ["Our DFT code projects the states on free atoms' orbitals, made orthogonal by Löwdin's method, and our own script averages over energy, so counts and shares are approximate.", "A shell's centre is the mean energy of the middle 80% of its filled states, over all its element's atoms, and its marks are the means around their 10% and 90% points. Its count includes its share of the bonds, so a formally empty shell has one too.", "What a shell has below the lowest energy that is counted, as in the 2s bands of N, O and F, is left out, so its count can be short.", "Energies are from the valence-band top, and states are counted down to −12 eV. A shell may have gaps between its marks, so its centre is a mean and needn't be a level. Weight in a distant band can pull a mark far out, and the centre too.", "The U lowers the filled states of the shell that it acts on and raises the empty ones, so these figures depend on its size.", "The shares of the highest filled and the lowest empty state are means over any states that are degenerate with them. Those within 0.3 eV can differ, since a flatter band nearby can outweigh that state.", "The rest of the states lies in shells that aren't named, such as most elements' outer s, or in no orbital, as between the atoms. Most metals' empty p shells aren't projected on, so their neighbours' counts and shares take in part of that weight.", "The remaining notes are on the crystal's structure and ground state.", "In our tests on five chlorides and bromides, the gap in r²SCAN with a U was up to 1.5 eV too narrow. We have tested no fluoride, whose gap may be several eV too narrow.", "r²SCAN+U can choose the wrong magnetic order, or give one to a crystal that really has none."], "caution": "The crystal's structure or ground state is in some doubt; see the notes after the results.", "structure": {"cell": {"a": 9.286, "b": 6.693, "c": 7.378, "beta": 109.35}, "sites": [["Fe", "2a", 0, 0, 0], ["Fe", "2a", 0.003, 0, 0.4813], ["Fe", "2a", 0.3074, 0, 0.3239], ["Fe", "2a", 0.3319, 0, 0.8219], ["Fe", "2a", 0.6607, 0, 0.1573], ["Fe", "2a", 0.6655, 0, 0.6528], ["O", "2a", 0.1054, 0, 0.2953], ["F", "2a", 0.2475, 0, 0.0373], ["F", "2a", 0.4206, 0, 0.6074], ["F", "2a", 0.5454, 0, 0.3462], ["F", "2a", 0.7645, 0, 0.9587], ["F", "2a", 0.9001, 0, 0.6871], ["F", "4b", 0.0005, 0.2993, 0.9796], ["F", "4b", 0.1649, 0.2042, 0.6651], ["F", "4b", 0.3274, 0.2958, 0.3244]], "relaxed_in": "r²SCAN+U (U = 2.5 eV on Fe)", "starting_structure": "a calculated one from the Alexandria database"}, "values": {"filled_shells": {"Fe 3d": {"electrons_per_atom": 6.1, "centre_eV": -3.89, "lower_mark_eV": -7.7, "upper_mark_eV": -0.7}, "O 2p": {"electrons_per_atom": 5.2, "centre_eV": -3.31, "lower_mark_eV": -6.4, "upper_mark_eV": -1.7}, "F 2p": {"electrons_per_atom": 5.7, "centre_eV": -5.68, "lower_mark_eV": -7.4, "upper_mark_eV": -3.7}}, "shares_within_0.3_eV_of_the_valence_band_top_percent": {"Fe 3d": 95, "F 2p": 3, "O 2p": 1, "the rest": 1}, "shares_within_0.3_eV_of_the_conduction_band_bottom_percent": {"Fe 3d": 89, "O 2p": 6, "F 2p": 4, "the rest": 1}, "shares_of_the_highest_filled_state_percent": {"Fe 3d": 95, "F 2p": 4, "the rest": 1}, "shares_of_the_lowest_empty_state_percent": {"Fe 3d": 95, "F 2p": 4, "the rest": 1}, "other_spins_edge_below_the_valence_band_top_eV": 0.03, "other_spins_edge_above_the_conduction_band_bottom_eV": 1.7, "top_and_bottom_have_opposite_spins": true}, "ground_state": {"method": "r²SCAN+U", "program": "our DFT code", "energy_above_hull_meV_per_atom": 24, "magnetic_order": "ferrimagnetic"}, "notes_on_the_results": {"notes": ["The remaining notes are on the crystal's structure and ground state.", "The electrons with a U may settle in several states, and this is the lowest that a search found in this cell."]}, "run_times": {"this_property": ["Our DFT code, r²SCAN+U single point with density of states (18 atoms, 100 k-points, 968-point k-mesh for the density of states, spin-polarised): 2.2 min on 16 vCPUs (AMD EPYC)."]}}